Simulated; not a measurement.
{"material": "amorphous SiO₂/largely crystalline HfO₂ with an oxide layer of 50% Ce and 50% Yb, at 3.6×10¹⁴ cations/cm²", "family": "thinner and thicker dipole layers between amorphous silica and largely crystalline hafnia", "design": {"dopant": "Ce", "codopant": "Yb", "share": 50, "cations": 4}, "added_cations_1e14_per_cm2": {"Ce": 1.81, "Yb": 1.81}, "method": "Learned potentials made this structure. NEP89 quenched the two films, and PET-MAD relaxed them, and then, with every mass set to 25 u, melted the middle of the stack at 5000 K, held it at 3200 K for 4.5 ps, cooled it to 1400 K in 9 ps and then to 100 K, and relaxed it. r²SCAN in VASP at 420 eV (PAW, Γ point, dipole correction) then relaxed it for up to 12 steps, towards 0.12 eV/Å. Atoms tagged 0 stayed where the potentials put them, and those tagged 2 moved as one body. A threshold shift is the vacuum step of a blank, which is the same stack with a layer of HfO₂, less this stack's. The learned potential is poor for open 4f shells, so it melted Lu in place of Yb, and only the DFT relaxation tells the two apart. There Yb is trivalent, with its 4f electrons held in the core, so their levels are left out of the gap. Our DFT code has no PAW file of Eu, Gd or Yb with 4f in the core, so VASP calculated these cells. The undoped ones are our DFT code's. The blank's layer has as many cations as this one. What HSE06 adds to the blank is taken from a blank with eight. No cell was tested for whether bonds still join the silica to the hafnia.", "check_against_measurements": "At this dose the method failed its check. With La, Al and Y, mean shifts from the blank were 0.165 V off, where predicting no shift gives 0.166, though the three came out in the measured order. From the stack with no layer, which wasn't the check's zero, they were 0.05 V off. The measured values were interpolated or scaled from other doses, and the other elements and quantities are unchecked at this one. No measured shift was compared for Ce. No measured shift was compared for Yb.", "limits": "There is no silicon channel, gate metal or fixed charge, and the layer was put at the interface by hand. The potentials have no explicit long-range electrostatics. PET-MAD's energies favour large dipoles more than r²SCAN's do, so it probably exaggerates differences between layers. The slab's free faces can set its gap. The melt's height is fixed by an assumed volume for each oxide, which the added thickness mostly repeats.", "note": "This is one small glass. Its step scatters from glass to glass by 0.6 to 1.2 V, depending on the layer, so only the mean of many is a prediction. A state's shares are of its weight inside VASP's PAW spheres, and another division would give other shares.", "zero_of_the_shifts": "The blank only adds HfO₂ to HfO₂, which should shift nothing, yet its vacuum step lies 0.21 ± 0.05 V from that of the stack with no layer, for an unknown cause. So the zero of these shifts is unsure by about that much, and those from the blank were mostly more negative than the measured ones.", "threshold_shift_of_all_cells_V": {"mean": -0.228, "standard_error": 0.074, "cells": 122, "mean_from_the_stack_with_no_layer": -0.015}, "r2SCAN": {"vacuum_step_hafnia_less_silica_eV": -1.14, "slab_gap_eV": 1.367, "highest_filled_state_shares": {"Si": 0.0, "O": 0.93, "Hf": 0.06, "Ce": 0.0, "Yb": 0.01}, "lowest_empty_state_shares": {"Si": 0.0, "O": 0.01, "Hf": 0.0, "Ce": 0.99, "Yb": 0.0}, "threshold_shift_V": -0.198, "largest_force_left_eV_per_angstrom": 0.104, "dopants": {"Ce": {"effective_coordination_number": 5.32, "oxygen_bond_angstrom": 2.26, "share_of_its_oxygens_on_Si": 0.6, "share_of_its_oxygens_on_Hf": 0.6}, "Yb": {"effective_coordination_number": 5.67, "oxygen_bond_angstrom": 2.218, "share_of_its_oxygens_on_Si": 0.31, "share_of_its_oxygens_on_Hf": 0.77}}, "Si_O_Si_bridges": 43, "oxygens_on_one_Si": 10, "O_O_bonds": 0}, "structure_from_the_learned_potentials": {"cell_angstrom": [10.5, 10.5, 28.0], "elements": "Si O O O O Si Si O O O Si O Si O O Si Si O Si Si O O O O O O O Si O O Si O O O O O O O Si O Si Si O O Si O Si O O O O Si O O O O Si O O O Si O O Si O O Si O O Si Si Si O O O O Hf O O Hf Hf O O O O O Hf O O O O O Hf O O O Hf O O O O O O Hf O O Hf Hf Hf O O O O O Hf O O Hf Hf Hf O O Hf O O Hf O O O O Hf Hf O O Hf O Hf O Hf Hf O Hf Hf O O O Ce O O O O Yb Yb O Ce", "tags": "11111010010010001101010101001101001111001001101010010010000111100101101111211121121112111212112221221111212212122111111222222121212211222212222211111111111", "positions_angstrom": [[8.835, 5.704, 15.111], [6.666, 9.066, 12.235], [2.707, 8.469, 10.95], [9.993, 1.534, 13.402], [8.687, 5.872, 13.485], [1.683, 9.349, 5.988], [9.134, 6.93, 9.672], [3.358, 4.165, 8.584], [4.925, 0.256, 5.746], [8.358, 8.205, 10.284], [9.61, 0.079, 6.173], [5.833, 0.377, 8.213], [3.633, 1.906, 11.448], [0.012, 7.313, 8.865], [5.95, 8.423, 5.417], [5.747, 9.278, 8.483], [8.191, 1.603, 10.021], [2.432, 2.905, 11.881], [7.364, 8.308, 6.261], [6.533, 2.748, 12.386], [2.105, 6.207, 7.832], [0.49, 6.965, 13.132], [8.967, 1.576, 5.995], [0.309, 4.452, 12.472], [4.511, 8.769, 7.537], [5.268, 8.713, 9.941], [7.072, 8.589, 7.844], [4.584, 9.181, 5.943], [7.52, 0.112, 10.167], [3.292, 0.358, 11.68], [1.116, 0.447, 8.294], [4.984, 2.098, 12.336], [8.209, 4.13, 6.685], [3.106, 8.949, 5.265], [6.24, 7.595, 14.479], [2.737, 5.272, 12.98], [7.299, 2.588, 10.961], [2.355, 2.899, 17.453], [8.014, 2.541, 6.917], [8.266, 6.064, 8.585], [7.844, 9.411, 11.229], [0.682, 6.831, 7.46], [0.907, 7.991, 6.382], [0.903, 10.219, 12.147], [5.571, 8.535, 13.296], [1.533, 2.036, 8.278], [10.066, 0.625, 12.095], [8.243, 2.182, 8.489], [1.735, 5.047, 10.398], [2.145, 10.183, 7.3], [6.48, 2.259, 6.509], [2.094, 9.94, 11.127], [10.131, 0.107, 7.73], [10.202, 5.732, 6.804], [6.243, 4.319, 12.633], [7.892, 6.78, 6.092], [8.597, 5.654, 7.035], [3.987, 2.076, 7.319], [8.492, 9.428, 5.853], [9.477, 6.054, 10.968], [1.85, 4.429, 11.927], [3.846, 6.444, 9.842], [9.688, 1.438, 10.701], [5.31, 1.259, 6.95], [0.48, 10.253, 5.294], [3.785, 2.022, 9.855], [3.064, 2.584, 8.517], [1.427, 10.367, 9.73], [4.76, 9.74, 13.971], [2.675, 5.5, 9.152], [4.16, 7.762, 10.735], [9.972, 5.863, 12.485], [5.088, 3.244, 18.279], [7.53, 4.751, 15.415], [1.938, 9.255, 20.921], [10.347, 5.149, 15.374], [7.29, 8.585, 16.34], [5.192, 3.474, 15.676], [8.936, 9.255, 20.919], [3.659, 9.438, 17.379], [1.913, 6.72, 18.542], [3.688, 8.928, 22.734], [3.654, 5.61, 15.356], [8.635, 7.093, 15.981], [0.034, 2.438, 18.822], [1.933, 1.282, 20.719], [9.124, 0.696, 14.97], [0.298, 5.358, 19.117], [3.658, 5.45, 18.959], [5.437, 4.003, 20.919], [7.025, 5.327, 19.117], [8.938, 4.006, 20.923], [5.457, 6.928, 18.616], [2.108, 8.09, 16.715], [3.686, 1.236, 22.674], [0.186, 6.488, 22.684], [3.688, 10.367, 21.203], [7.354, 2.236, 17.781], [7.187, 6.486, 22.679], [1.938, 4.006, 20.918], [0.038, 7.698, 18.239], [7.154, 0.163, 19.147], [3.621, 8.011, 18.84], [5.588, 1.339, 18.556], [0.19, 3.677, 22.733], [5.38, 8.405, 17.031], [5.436, 7.782, 22.309], [0.186, 10.369, 21.204], [6.876, 4.139, 17.327], [7.186, 3.677, 22.735], [8.819, 9.852, 17.227], [0.186, 8.93, 22.732], [8.934, 1.283, 20.723], [3.696, 0.282, 19.046], [3.762, 4.344, 17.112], [5.509, 5.682, 17.062], [1.962, 0.124, 17.07], [8.945, 1.074, 18.418], [8.944, 6.443, 18.618], [8.936, 7.783, 22.31], [8.938, 6.534, 20.725], [3.688, 6.486, 22.681], [5.436, 2.531, 22.309], [5.434, 1.282, 20.723], [0.186, 1.236, 22.676], [1.756, 1.404, 18.639], [7.185, 8.928, 22.734], [1.881, 5.411, 17.023], [5.434, 6.53, 20.726], [7.279, 10.281, 15.206], [8.937, 2.531, 22.309], [1.936, 7.784, 22.313], [9.667, 1.821, 16.493], [7.38, 7.732, 18.316], [0.187, 5.121, 21.21], [5.438, 9.253, 20.917], [3.688, 5.12, 21.208], [7.188, 1.235, 22.68], [0.368, 9.336, 17.032], [7.187, 5.118, 21.208], [1.936, 6.534, 20.728], [1.937, 2.531, 22.305], [7.188, 10.369, 21.206], [3.687, 3.677, 22.733], [0.232, 10.426, 18.968], [4.707, 7.505, 12.28], [5.526, 5.296, 14.333], [10.377, 9.694, 15.163], [8.941, 9.96, 12.27], [4.941, 0.54, 16.815], [7.153, 1.965, 13.656], [0.261, 3.909, 17.269], [5.552, 1.013, 14.758], [8.825, 4.763, 17.549], [1.764, 6.357, 14.712]]}, "structure_after_r2SCAN": {"cell_angstrom": [10.5, 10.5, 28.0], "elements": "Si O O O O Si Si O O O Si O Si O O Si Si O Si Si O O O O O O O Si O O Si O O O O O O O Si O Si Si O O Si O Si O O O O Si O O O O Si O O O Si O O Si O O Si O O Si Si Si O O O O Hf O O Hf Hf O O O O O Hf O O O O O Hf O O O Hf O O O O O O Hf O O Hf Hf Hf O O O O O Hf O O Hf Hf Hf O O Hf O O Hf O O O O Hf Hf O O Hf O Hf O Hf Hf O Hf Hf O O O Ce O O O O Yb Yb O Ce", "tags": "11111010010010001101010101001101001111001001101010010010000111100101101111211121121112111212112221221111212212122111111222222121212211222212222211111111111", "positions_angstrom": [[8.53, 5.594, 14.912], [6.589, 9.095, 12.197], [2.726, 8.432, 10.942], [10.028, 1.551, 13.32], [8.526, 5.824, 13.283], [1.683, 9.349, 5.988], [9.151, 6.881, 9.675], [3.358, 4.165, 8.584], [4.925, 0.256, 5.746], [8.42, 8.114, 10.428], [9.61, 0.079, 6.173], [5.833, 0.377, 8.213], [3.593, 1.858, 11.431], [0.012, 7.313, 8.865], [5.95, 8.423, 5.417], [5.747, 9.278, 8.483], [8.213, 1.518, 9.968], [2.463, 2.923, 11.888], [7.364, 8.308, 6.261], [6.509, 2.655, 12.326], [2.105, 6.207, 7.832], [0.32, 7.012, 13.003], [8.967, 1.576, 5.995], [0.387, 4.493, 12.552], [4.511, 8.769, 7.537], [5.262, 8.709, 9.931], [7.072, 8.589, 7.844], [4.584, 9.181, 5.943], [7.574, 0.002, 10.067], [3.146, 0.358, 11.719], [1.116, 0.447, 8.294], [4.979, 1.942, 12.294], [8.209, 4.13, 6.685], [3.106, 8.949, 5.265], [6.14, 7.499, 14.371], [2.843, 5.322, 12.851], [7.305, 2.448, 10.938], [2.048, 2.722, 17.169], [8.014, 2.541, 6.917], [8.266, 6.064, 8.585], [7.82, 9.379, 11.234], [0.682, 6.831, 7.46], [0.907, 7.991, 6.382], [0.78, 10.042, 12.079], [5.501, 8.46, 13.211], [1.533, 2.036, 8.278], [10.063, 0.603, 12.046], [8.243, 2.182, 8.489], [1.714, 5.039, 10.373], [2.145, 10.183, 7.3], [6.48, 2.259, 6.509], [2.038, 9.867, 11.117], [10.131, 0.107, 7.73], [10.202, 5.732, 6.804], [6.134, 4.209, 12.495], [7.892, 6.78, 6.092], [8.597, 5.654, 7.035], [3.987, 2.076, 7.319], [8.492, 9.428, 5.853], [9.515, 5.851, 10.848], [1.887, 4.449, 11.894], [3.866, 6.419, 9.797], [9.721, 1.361, 10.618], [5.31, 1.259, 6.95], [0.48, 10.253, 5.294], [3.771, 1.984, 9.848], [3.064, 2.584, 8.517], [1.442, 10.335, 9.71], [4.55, 9.591, 13.824], [2.675, 5.5, 9.152], [4.168, 7.727, 10.684], [9.891, 5.812, 12.403], [4.782, 3.082, 17.935], [7.192, 4.673, 15.13], [1.596, 9.066, 20.565], [10.042, 5.036, 15.166], [7.009, 8.464, 16.164], [4.795, 3.347, 15.29], [8.594, 9.066, 20.563], [3.327, 9.269, 17.057], [1.57, 6.535, 18.247], [3.346, 8.74, 22.378], [3.393, 5.641, 15.259], [8.379, 6.93, 15.888], [-0.283, 2.246, 18.518], [1.591, 1.093, 20.363], [8.796, 0.637, 14.635], [-0.043, 5.172, 18.774], [3.326, 5.258, 18.646], [5.095, 3.814, 20.563], [6.717, 5.136, 18.784], [8.596, 3.818, 20.567], [5.129, 6.761, 18.301], [1.754, 7.908, 16.354], [3.344, 1.047, 22.318], [-0.156, 6.299, 22.328], [3.346, 10.178, 20.847], [7.004, 2.052, 17.432], [6.845, 6.298, 22.323], [1.596, 3.817, 20.562], [-0.253, 7.521, 17.95], [6.793, 0.003, 18.805], [3.253, 7.816, 18.479], [5.246, 1.18, 18.237], [-0.153, 3.488, 22.377], [5.079, 8.282, 16.792], [5.094, 7.593, 21.953], [-0.156, 10.18, 20.848], [6.577, 3.98, 17.027], [6.843, 3.488, 22.379], [8.509, 9.642, 17.065], [-0.156, 8.741, 22.376], [8.592, 1.094, 20.367], [3.364, 0.088, 18.711], [3.445, 4.173, 16.844], [5.217, 5.501, 16.781], [1.623, -0.073, 16.759], [8.6, 0.91, 18.119], [8.628, 6.269, 18.256], [8.594, 7.594, 21.954], [8.596, 6.345, 20.369], [3.346, 6.297, 22.325], [5.094, 2.342, 21.953], [5.092, 1.093, 20.367], [-0.156, 1.047, 22.32], [1.425, 1.213, 18.313], [6.843, 8.739, 22.378], [1.558, 5.209, 16.739], [5.092, 6.341, 20.37], [6.98, 10.182, 15.054], [8.595, 2.342, 21.953], [1.594, 7.595, 21.957], [9.33, 1.651, 16.223], [7.042, 7.55, 18.087], [-0.155, 4.932, 20.854], [5.096, 9.064, 20.561], [3.346, 4.931, 20.852], [6.845, 1.046, 22.324], [0.008, 9.176, 16.744], [6.845, 4.93, 20.852], [1.593, 6.345, 20.372], [1.595, 2.342, 21.949], [6.846, 10.18, 20.85], [3.344, 3.488, 22.377], [-0.09, 10.26, 18.65], [4.746, 7.378, 12.183], [5.14, 5.224, 14.056], [9.943, 9.558, 14.917], [8.801, 10.085, 12.318], [4.572, 0.396, 16.509], [7.125, 1.861, 13.6], [-0.062, 3.695, 16.968], [5.305, 0.924, 14.563], [8.507, 4.548, 17.248], [1.498, 6.271, 14.611]]}, "run_times": ["melt and quench of 2 cells with the learned potential PET-MAD, 64 runs (155 atoms): 1,972 to 4,486 s each on 4 vCPUs (AMD EPYC, Intel Xeon).", "r²SCAN relaxation in VASP, 128 runs (155 atoms): 1,279 to 12,850 s each on 16 vCPUs (AMD EPYC, Intel Xeon).", "HSE06 single point in VASP, 4 runs (155 atoms): 1,274 to 2,523 s each on 16 vCPUs (AMD EPYC, Intel Xeon)."]}